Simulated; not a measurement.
{"formula": "Na4Ga3Ge3O12(BH4)", "space_group": "P-43n", "property": "band gap under pressure", "method": {"name": "r²SCAN, from cells of slightly less and more volume with the shape and atoms relaxed, at 0 K", "program": "dft", "known_error": "In our tests of r²SCAN on nine mostly stiff crystals without moments, the gap's dE/d ln V was on average 1.0 eV from the measured one and its dE/dP 7 meV per GPa, though a soft crystal's error per GPa can be many times that."}, "notes": ["The remaining notes are on the crystal's structure and ground state.", "The gap in r²SCAN is typically 20 to 30% too narrow, by our tests."], "structure": {"cell": {"a": 9.098}, "sites": [["Na", "8e", 0.1676, 0.1676, 0.1676], ["Ga", "6c", 0.25, 0.5, 0], ["Ge", "6d", 0.25, 0, 0.5], ["H", "8e", 0.4224, 0.4224, 0.4224], ["B", "2a", 0, 0, 0], ["O", "24i", 0.0836, 0.362, 0.6452]], "relaxed_in": "r²SCAN", "starting_structure": "a calculated one from the Materials Project"}, "values": {"gap_slope_with_pressure_meV_per_GPa": 47.6, "gap_slope_with_log_volume_eV": -2.54, "least_direct_gap_slope_with_log_volume_eV": -2.54, "hydrostatic_bulk_modulus_GPa": 53.4}, "ground_state": {"method": "r²SCAN", "program": "dft", "energy_above_hull_meV_per_atom": 78, "band_gap_eV": 4.37, "magnetic_order": "none"}, "notes_on_the_results": {"notes": ["With 2% less and more volume (steps of 0.02 in ln V), and the shape and atoms relaxed, the pressure changes by +1.12 and −1.02 GPa, which is a bulk modulus of 53.4 GPa.", "The r²SCAN gap changes by +51 meV when squeezed and by −51 meV when stretched, so dE/d ln V is −2.54 eV and dE/dP is 47.6 meV per GPa.", "The gap stays direct, so the least direct gap has nearly the same slope."]}, "run_times": {"this_property": ["r²SCAN relaxation in a fixed cell, 3 runs (54 atoms, 54 k-points): from 17 s (1 step) to 42 s (4 steps) on 16 vCPUs (AMD EPYC), summing to 99 s.", "r²SCAN single point with band energies, 3 runs (54 atoms, 3×3×3 k-mesh, bands at 6 k-points): 10 to 12 s each on 16 vCPUs (AMD EPYC), summing to 33 s.", "Together these used 35 vCPU-minutes."]}}